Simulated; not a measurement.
{"material": "amorphous Sb₁₇Sn₅Se₇₈", "nominal_atomic_percent": {"Sb": 17.0, "Se": 78.0, "Sn": 5.0}, "how_its_cells_were_made": "A learned potential (a NEP) cooled 6 melts of about 100 atoms (starting temperature 1200 K) at 0.7 K/ps, under 0.3 GPa, and another, PET-MAD, annealed them. VASP, in r²SCAN+rVV10 without spin, then relaxed each glass's atoms and volume at 0 K. The melts were cooled under a load, which was chosen to bring six trial glasses near their measured densities. So fast a quench leaves more disorder than a real glass has, and the composition may really crystallise or unmix.", "cells": 6, "density": {"method": "The volume that VASP's r²SCAN+rVV10 gave after the learned potential's quench.", "known_error": "It was about 4% under the measured density in 32 chalcogenide glasses and films.", "g_per_cm3": 4.79}, "thermal_conductivity": {"method": "Calculated by the harmonic theory of Allen and Feldman, in r²SCAN+rVV10 without spin, by our plane-wave PAW DFT code. That relaxed each cell's atoms again at its volume, to 0.003 eV/Å, and found its force constants by perturbation theory, at 300 eV and Γ. They were interpolated to 4×4×4 wavevectors, with the long-ranged forces of the Born charges. Those forces are left out in cells 1, 3 and 5, where the filled and empty levels at that k-point, which may be a defect's, lie within 0.5 eV, and the levels there are smeared by 0.05 eV. A mode's diffusivity sums its couplings to the others by the heat flux, and we gave that sum's delta function a Gaussian's standard deviation of 0.32 to 0.35 meV, which is four spacings of the lower half of the modes. The modes have Bose–Einstein statistics, and the structure is frozen at every temperature. Anharmonicity, the long free paths of sound waves, any electrons' heat and a film's interfaces are left out.", "known_error": "It usually reads low, and it failed its check on changes. For about 35 chalcogenide glasses and films at room temperature, it gave a median of about 0.75 of the measured value, and 0.6 to 1.15 for eight in ten. Most bulk selenides read about 0.7, as did Ge₂Sb₂Te₅, the best-measured film, while one laboratory's films and two Te-rich glasses mostly read high. It followed the changes among bulk Ge–Ga–Se glasses, but among like tellurides it did worse than assuming none. Other temperatures are unchecked, and many such glasses soften or crystallise below 600 K.", "numerical_tests": "In tests on about ten chalcogenide cells, another k-point moved the value at 300 K by up to 4%, and the recommended 500 eV by about 1% at most. Leaving out the Born charges' forces lowered it by 2 to 6%. VASP's force constants, with our own sum, gave 7% more in one cell. Twice the atoms moved GeSe₂'s by −1 ± 3%.", "cautions": ["Some of these results are doubtful; see the notes after them."], "at_300_k_w_per_m_k": 0.139, "its_standard_error_over_the_cells": 0.005, "by_cell_at_300_k_w_per_m_k": {"1": 0.135, "2": 0.148, "3": 0.135, "4": 0.132, "5": 0.158, "6": 0.125}, "thermal_diffusivity_at_300_k_mm2_per_s": 0.107, "by_temperature_w_per_m_k": {"100 K": 0.128, "150 K": 0.134, "200 K": 0.137, "250 K": 0.138, "300 K": 0.139, "400 K": 0.14, "500 K": 0.14, "600 K": 0.14}, "notes_on_the_results": {"cautions": ["In cell 5, some interpolated modes away from Γ are imaginary, and are left out."]}}, "minimum_thermal_conductivity": {"method": "Cahill and Pohl's formula, for comparison, with the speeds of sound from Voigt's averages of VASP's r²SCAN+rVV10 elastic constants. For those a learned potential proposed how the ions follow a strain.", "known_error": "It reads high. For about 35 chalcogenides, the value at 300 K was a median 1.3 times the measured one, and 1.1 to 2.1 for eight in ten. Such cells' Young's moduli average about 14% under the measured ones, so the speeds are probably a little low.", "longitudinal_and_transverse_speeds_km_per_s": [2.13, 1.13], "at_300_k_w_per_m_k": 0.25, "at_high_temperature_w_per_m_k": 0.25}, "thermodynamics": {"method": "Our harmonic sums over the same r²SCAN+rVV10 modes of our DFT code, at constant volume.", "known_error": "They weren't checked against measurements. They leave out anharmonicity, expansion, the glass transition and the configurational entropy.", "heat_capacity_j_per_g_k": {"100 K": 0.212, "150 K": 0.245, "200 K": 0.26, "250 K": 0.267, "300 K": 0.272, "400 K": 0.276, "500 K": 0.279, "600 K": 0.28}, "vibrational_entropy_at_300_k_j_per_k_and_mole_of_atoms": 44.9, "zero_point_energy_mev_per_atom": 22.9}, "vibrations": {"method": "Our sums over the same harmonic r²SCAN+rVV10 modes and Allen–Feldman diffusivities of our DFT code, with the cells pooled. A participation ratio is 1 where all atoms share a mode's energy equally.", "known_error": "They weren't checked against measurements. In four cells of various glasses, VASP's wavenumbers agreed within about 5 cm⁻¹ (root mean square). So small a cell describes the lowest band poorly, and overstates a localised mode's participation ratio.", "columns": ["per cent of the modes", "their mean diffusivity in mm²/s", "per cent of the conductivity at 300 K", "their mean participation ratio at Γ", "per cent of the infrared intensity at Γ, by the Born charges of cells 2, 4 and 6"], "by_wavenumber_per_cm": {"0 to 20": [3.4, 0.411, 13.5, 0.42, 0.1], "20 to 40": [10.8, 0.245, 25.7, 0.49, 1.5], "40 to 60": [12.9, 0.18, 22.5, 0.49, 3.0], "60 to 80": [11.9, 0.128, 14.7, 0.45, 5.4], "80 to 100": [11.0, 0.095, 9.9, 0.39, 6.6], "100 to 120": [8.4, 0.061, 4.9, 0.3, 6.9], "120 to 140": [4.4, 0.034, 1.4, 0.16, 3.6], "140 to 160": [2.4, 0.021, 0.5, 0.09, 5.4], "160 to 180": [4.5, 0.027, 1.1, 0.11, 16.5], "180 to 200": [7.1, 0.033, 2.1, 0.15, 21.3], "200 to 220": [7.3, 0.028, 1.9, 0.15, 13.0], "220 to 240": [6.1, 0.018, 1.0, 0.11, 8.2], "240 to 260": [5.5, 0.01, 0.5, 0.07, 6.5], "260 to 280": [3.7, 0.005, 0.2, 0.05, 1.5], "280 to 300": [0.6, 0.003, 0.0, 0.03, 0.3], "320 to 340": [0.1, 0.0, 0.0, 0.02, 0.0]}}, "run_times": ["r²SCAN+rVV10 relaxation, perturbation theory and Allen–Feldman sums in our DFT code, 3 runs (103 to 104 atoms): 1,056 to 1,107 s each on 16 vCPUs (AMD EPYC).", "r²SCAN+rVV10 relaxation, perturbation theory with a field and Allen–Feldman sums in our DFT code, 3 runs (97 atoms): 988 to 1,163 s each on 16 vCPUs (AMD EPYC)."]}